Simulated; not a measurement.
{"formula": "CaPdGa", "space_group": "P-62m", "property": "electric field gradients and quadrupole couplings", "method": {"name": "r²SCAN", "program": "our DFT code", "known_error": "In our tests on 74 crystals, 83 quadrupole couplings of various elements lay typically 10% from the measured ones, and within 25% four times in five, though small ones can be far off."}, "notes": ["The gradients are for atoms at rest. Vzz is the tensor's principal value of largest size. A coupling is the size of eQVzz/h, for the isotope's tabulated quadrupole moment Q (Stone, IAEA, INDC(NDS)-0833, 2021). A site's number counts its element's sites in the structure's order."], "caution": "Some of these results are doubtful; see the notes after them.", "structure": {"cell": {"a": 7.007, "c": 4.213}, "sites": [["Ca", "3f", 0.4149, 0, 0], ["Pd", "1a", 0, 0, 0], ["Pd", "2d", "1/3", "2/3", 0.5], ["Ga", "3g", 0.7611, 0, 0.5]], "relaxed_in": "r²SCAN", "starting_structure": "a calculated one from the Open Quantum Materials Database"}, "values": {"sites": {"Ca": {"Vzz_1e21_V_per_m2": -1.27, "asymmetry": 0.92, "isotope": "43Ca", "quadrupole_coupling_size_MHz": 1.25, "highest_NQR_line_MHz": 0.243}, "Pd1": {"Vzz_1e21_V_per_m2": -5.63, "asymmetry": 0.0, "isotope": "105Pd", "quadrupole_coupling_size_MHz": 89.9, "highest_NQR_line_MHz": 27.0}, "Pd2": {"Vzz_1e21_V_per_m2": 12.6, "asymmetry": 0.0, "isotope": "105Pd", "quadrupole_coupling_size_MHz": 201, "highest_NQR_line_MHz": 60.3}, "Ga": {"Vzz_1e21_V_per_m2": -2.6, "asymmetry": 0.94, "Vzz_axis": "along c", "isotope": "69Ga", "quadrupole_coupling_size_MHz": 10.7, "highest_NQR_line_MHz": 6.11}}}, "ground_state": {"method": "r²SCAN", "program": "our DFT code", "energy_above_hull_meV_per_atom": 52, "magnetic_order": "none"}, "notes_on_the_results": {"notes": ["At Ga, a coarser mesh of k-points changes the gradient by 16%.", "By Löwdin's projections, Ga's p orbital along the axis of Vzz holds 0.85 electrons, and the two across it 0.73 each on average. These counts move charge from anions to cations, so they compare only between sites with like neighbours, and to about 0.03 electron. In our tests an imbalance of under 0.2 electron followed the gradient poorly.", "The gradient at Pd1 and Pd2 is what is left of large parts that cancel. In our repeats of gradients over 0.3 × 10²¹ V/m² that passed our other checks, our DFT code's and VASP's sizes differed by over a quarter at 3 of 36 sites of Pd and 12 of 55 of Pt.", "At Ca, Pd1 and Pd2, a coarser mesh of k-points may change the gradient by up to a quarter, or by 0.04 × 10²¹ V/m² where it is small.", "Where the asymmetry is near 1, Vzz's sign and axis say little.", "The remaining notes are on the crystal's structure and ground state.", "The crystal lies 52 meV per atom above another structure of this formula, one built by analogy with a form of CaPtGa, in space group Pnma."]}, "run_times": {"this_property": ["Our DFT code, r²SCAN single point with electric field gradients (9 atoms, 2,736 k-points): 21 s on 16 vCPUs (AMD EPYC).", "Our DFT code, r²SCAN single point with electric field gradients (9 atoms, 1,215 k-points): 30 s on 4 vCPUs (AMD EPYC).", "Our DFT code, r²SCAN single point (9 atoms, 588 k-points): 42 s on 4 vCPUs (Intel Xeon).", "Together these used 10 vCPU-minutes."]}}